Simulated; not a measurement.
{"formula": "TlGaBr4", "space_group": "P2_1/c", "property": "orbital make-up of the electronic states", "method": {"name": "r²SCAN+rVV10, with Löwdin's projections of the states", "program": "our DFT code", "known_error": "In our tests on 61 crystals, our DFT code and VASP agreed within 0.05 eV on a centre and 1 point on a share nine times in ten, but another choice of orbitals often changes a share by 10 to 60% of itself, and typically moves a centre by 0.1 eV, or by 0.3 for an early metal's d and 0.7 for a metal's p."}, "notes": ["Our DFT code projects the states on free atoms' orbitals, made orthogonal by Löwdin's method, and our own script averages over energy, so counts and shares are approximate.", "A shell's centre is the mean energy of the middle 80% of its filled states, over all its element's atoms, and its marks are the means around their 10% and 90% points. Its count includes its share of the bonds, so a formally empty shell has one too.", "Energies are from the valence-band top, and states are counted down to −17 eV. A shell may have gaps between its marks, so its centre is a mean and needn't be a level. Weight in a distant band can pull a mark far out, and the centre too.", "The shares of the highest filled and the lowest empty state are means over any states that are degenerate with them. Those within 0.3 eV can differ, since a flatter band nearby can outweigh that state.", "The rest of the states lies in shells that aren't named, such as most elements' outer s, or in no orbital, as between the atoms.", "These states are calculated without spin–orbit coupling, which would split Br 4p and Tl 6p.", "The remaining notes are on the crystal's structure and ground state.", "Without spin–orbit coupling, the gap in r²SCAN+rVV10 of a halide of Tl or Pb is typically about 10% too narrow.", "With spin–orbit coupling a gap in r²SCAN+rVV10 is usually too narrow, so it needn't be nearer the real one than the gap without."], "caution": "The crystal's structure or ground state is in some doubt; see the notes after the results.", "values": {"filled_shells": {"Tl 6s": {"electrons_per_atom": 2.0, "centre_eV": -3.06, "lower_mark_eV": -4.2, "upper_mark_eV": -0.3}, "Tl 6p": {"electrons_per_atom": 0.7, "centre_eV": null, "lower_mark_eV": null, "upper_mark_eV": -0.9}, "Ga 4s": {"electrons_per_atom": 0.9, "centre_eV": -7.04, "lower_mark_eV": -14.4, "upper_mark_eV": -5.3}, "Ga 4p": {"electrons_per_atom": 1.6, "centre_eV": null, "lower_mark_eV": null, "upper_mark_eV": -2.1}, "Br 4p": {"electrons_per_atom": 5.3, "centre_eV": -1.45, "lower_mark_eV": -3.7, "upper_mark_eV": -0.4}}, "shares_within_0.3_eV_of_the_valence_band_top_percent": {"Br 4p": 84, "Tl 6s": 15, "the rest": 1}, "shares_within_0.3_eV_of_the_conduction_band_bottom_percent": {"Ga 4s": 38, "Br 4p": 34, "Tl 6p": 17, "Ga 4p": 1, "the rest": 10}, "shares_of_the_highest_filled_state_percent": {"Br 4p": 82, "Tl 6s": 16, "Tl 6p": 1, "the rest": 1}, "shares_of_the_lowest_empty_state_percent": {"Ga 4s": 42, "Br 4p": 34, "Tl 6p": 14, "the rest": 9}}, "structure": {"cell": {"a": 12.265, "b": 10.747, "c": 12.535, "beta": 108.68}, "sites": [["Tl", "4e", 0.2012, 0.1386, 0.1239], ["Tl", "4e", 0.2924, 0.6492, 0.9808], ["Ga", "4e", 0.0179, 0.1423, 0.79], ["Ga", "4e", 0.4998, 0.578, 0.773], ["Br", "4e", -0.0003, 0.6232, 0.9003], ["Br", "4e", 0.0827, 0.5431, 0.3877], ["Br", "4e", 0.1516, 0.2023, 0.3758], ["Br", "4e", 0.1644, 0.685, 0.6957], ["Br", "4e", 0.3043, 0.0483, 0.6976], ["Br", "4e", 0.3964, 0.5747, 0.5806], ["Br", "4e", 0.4251, 0.0803, 0.3613], ["Br", "4e", 0.4792, 0.737, 0.3609]], "relaxed_in": "r²SCAN+rVV10", "starting_structure": "a calculated one from the Materials Project"}, "ground_state": {"method": "r²SCAN+rVV10", "program": "our DFT code", "energy_above_hull_meV_per_atom": 0, "magnetic_order": "none"}, "notes_on_the_results": {"notes": ["Part of Tl 6p lies far down, among the s bands, which pull its lower mark down to −14.1 eV, and can pull its centre too, which comes out at −3.65 eV, so neither is given as a value.", "Part of Ga 4p lies far down, among the s bands, which pull its lower mark down to −14.2 eV, and can pull its centre too, which comes out at −6.10 eV, so neither is given as a value.", "The remaining notes are on the crystal's structure and ground state.", "The ground state's band edges weren't searched for again with spin–orbit coupling, so its gap with that may be too wide."]}, "run_times": {"this_property": ["Our DFT code, r²SCAN+rVV10 single point with density of states (48 atoms, 3×3×3 k-mesh, 150-point k-mesh for the density of states): 7.4 min on 16 vCPUs (AMD EPYC)."]}}